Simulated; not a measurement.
{"formula": "AgPS3", "space_group": "C2/m", "property": "vacancy", "of": {"defect": "P vacancy", "charge": 0}, "method": {"name": "r²SCAN supercell, relaxed in a fixed cell", "program": "dft", "known_error": "In 25 pure metals the vacancy's energy was 0.3 eV from the measured one on average and up to 1.1 eV off, and five vacancies other than O's in compounds with a gap were 0.2 to 1.1 eV too low; no alloy or metallic compound was checked, and of magnetic compounds only two oxides, whose O vacancies were 0.3 and 0.9 eV too high."}, "notes": ["It is in a supercell of 60 atoms that repeats every 11.2 Å.", "In the compound the chemical potential of P is at most its element's, and wherever it is lower, the vacancy costs less by as much.", "Only the neutral defect was calculated, though in a crystal with a gap a charged one may cost less.", "The remaining notes are on the crystal's structure and ground state.", "r²SCAN puts Cu's and Ag's filled d levels too high, so such a compound's gap is typically 0.6 to 1.1 eV too narrow, and can close."], "caution": "The crystal's structure or ground state is in some doubt; see the notes after the results.", "values": {"formation_energy_with_its_atom_put_in_its_element_eV": 2.01, "the_same_with_no_atom_moved_eV": 5.92, "element_as": "black P (space group Cmce; measured enthalpies usually start from red P or else from white P, which lies higher)", "change_of_net_moment_muB": 1.0}, "structure": {"cell": {"a": 11.604, "b": 7.022, "c": 7.064, "beta": 129.31}, "sites": [["Ag", "4g", 0, 0.23, 0], ["P", "4i", 0.1523, 0, 0.5886], ["S", "4h", 0, 0.2215, 0.5], ["S", "4i", 0.2, 0, 0.3601], ["S", "4i", 0.3227, 0, 0.9469]], "relaxed_in": "r²SCAN", "starting_structure": "a measured one from the Crystallography Open Database"}, "ground_state": {"method": "r²SCAN", "program": "dft", "energy_above_hull_meV_per_atom": 6, "magnetic_order": "none"}, "notes_on_the_results": {"notes": ["Relaxing moves the nearest atoms: 4 S by between 1.30 Å inwards and 0.37 Å outwards. The distances that shorten by 0.4 Å or more, to under 3.6 Å, are 2 S–S from 3.40 to 2.03 Å, 1 Ag–S from 3.53 to 2.56 Å, 1 Ag–P from 4.55 to 3.54 Å, 1 Ag–S from 4.03 to 3.53 Å, 1 Ag–S from 5.44 to 3.59 Å, 1 P–S from 4.28 to 3.29 Å and 1 more, which may include new bonds. One further Ag atom moves by 1.1 Å.", "The crystal's gap in r²SCAN is 1.56 eV, and the vacancy leaves 1.0 empty states in it, about 0.5 eV above the valence band. Its filled levels lie up to about 0.1 eV above the valence band.", "A learned potential (PET-OMat) gave DFT its first guess. It also pushed the atoms around this vacancy to look for other minima, and the lowest that it reached in that way led DFT to the form that counts. Such a search can miss a still lower one. Nine further starting structures for DFT had a new bond or two between the vacancy's anions, or one anion moved into the empty site. Those gave no clearly lower form. Also relaxed: the same site from a starting structure with bonded anions, 0.28 eV higher (its largest move is S's 1.73 Å and its shortest new contact is S–S at 1.98 Å); the same site from its first guess, 0.68 eV higher (its largest move is S's 1.17 Å and its shortest new contact is S–S at 1.95 Å); the same site from a starting structure with bonded anions, 0.74 eV higher (its largest move is S's 1.21 Å and its shortest new contact is S–S at 2.00 Å); the same site from a starting structure with an anion in the empty site, 0.81 eV higher; the same site from a starting structure with bonded anions, 1.04 eV higher.", "The remaining notes are on the crystal's structure and ground state.", "Its volume ends 5% larger than in the measured structure from which it began, which is beyond the usual error."]}, "run_times": {"this_property": ["The learned potential PET-OMat, relaxations of a supercell with a vacancy (59 atoms, 1 defect position): 81 s on 16 vCPUs (AMD EPYC).", "r²SCAN relaxation in a fixed cell, 25 runs (6 k-points): from 30 s (59 atoms, 7 steps) to 97 s (59 atoms, spin-polarised, 11 steps) on 16 vCPUs (AMD EPYC), summing to 21 min.", "r²SCAN single point, 26 runs (59 atoms, spin-polarised): from 21 s (6 k-points) to 70 s (18 k-points) on 16 vCPUs, summing to 12 min.", "r²SCAN single point, 2 runs (10 atoms): 6 s (36 k-points) and 10 s (108 k-points) on 4 vCPUs (AMD EPYC).", "Together these used 9.4 vCPU-hours.", "Its runs, timed or not, include those on the perfect crystal, but not any shared ones behind its element's energy."]}}